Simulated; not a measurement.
{"formula": "SnP2S6", "space_group": "R3", "property": "the gap in a hybrid that is tuned to an exact condition in this crystal", "method": {"name": "an optimally tuned hybrid, starting from the crystal as relaxed in r²SCAN+rVV10", "program": "Our DFT code; Quantum ESPRESSO 7.5 and the patched development version 8.0dev_s227 for the tuning; Wannier90 4.0.3", "run_in": "an optimally tuned hybrid with spin–orbit coupling", "in_general": "It is a PBE-based variant of Wing et al.'s hybrid (arXiv:2012.03278). Exact exchange has a share 1/ε∞ at long range. At short range it is tuned until removing an electron from a valence Wannier function costs its level's depth. Elements beyond Ni bring spin–orbit coupling. On 16 simple solids' measured cells, ours missed measured gaps by 0.13 eV on average, 0.4 at worst, allowing for omitted zero-point motion. Quantum ESPRESSO gives the energies, Wannier90 the function, pydefect the images' term and our DFT code the bands. Our own scripts find the share and the function's level and spread, and take spin–orbit coupling and off-mesh edges from a simpler hybrid.", "caveats": ["With r²SCAN's permittivity in place of a hybrid's, this version's gaps lay 0.1 eV under the published method's on average in 16 solids, and 0.3 eV under at most."]}, "notes": ["The crystal as relaxed in r²SCAN+rVV10 was calculated, with no atom moved, in a hybrid based on PBE whose share of exact exchange changes smoothly with the distance between electrons, from one value to another, and is half-way at 1.3 Å. That distance, set by a range parameter of 0.2 per bohr, is held fixed. Quantum ESPRESSO and Wannier90 tuned the share, and our DFT code gave the bands."], "structure": {"cell": {"a": 6.017, "c": 19.484}, "sites": [["Sn", "3a", 0, 0, 0], ["P", "3a", 0, 0, 0.2757], ["P", "3a", 0, 0, 0.3896], ["S", "9b", 0.0122, 0.3393, 0.0845], ["S", "9b", 0.0132, 0.676, 0.9148]], "relaxed_in": "r²SCAN+rVV10", "starting_structure": "a calculated one from the Materials Project"}, "values": {"band_gap_by_the_optimally_tuned_hybrid_in_eV": 2.52, "excess_of_the_least_direct_gap_over_the_band_gap_by_the_optimally_tuned_hybrid_in_eV": 0.2, "tuned_share_of_exact_exchange_at_short_range_in_%": 26.5, "spread_of_the_Wannier_function_that_it's_tuned_on_in_Å²": 2.03}, "notes_on_the_results": {"notes": ["At long range the share is 16.1%, the inverse of the electronic permittivity, which by perturbation theory in r²SCAN is 6.22, the mean of the principal values 4.69, 6.98 and 6.98.", "The share at short range was tuned on a Wannier function of the topmost isolated valence bands (16 per formula unit). Of the functions nearest to S, which make up 99% of the levels near the valence top, it had the highest mean level in a first trial. Its centre is at S, and its spread is 2.03 Å².", "In exact theory, taking an electron out of the highest filled level costs just that level's depth. A solid's bands are too spread out to show whether a hybrid obeys this, so it is asked of the function. In a cell of 36 atoms, with 0.36 eV added for the hole's periodic images, taking the electron out cost 0.01 eV more than the depth at a share of 26%, and 0.08 eV less than the depth at a share of 30%. A straight line through those gives the tuned share, 26.5%. An error of a tenth in the images' term would move that by 1.6 points.", "Band gap in the tuned hybrid, with spin–orbit coupling: 2.52 eV, indirect, from a point near k = (0.33, 0.33, 0.5) to Γ. The least direct gap is 2.72 eV, at a point near k = (0.33, 0.33, 0.5). Without the coupling the band gap is the same. Here k is in the reciprocal axes of the conventional cell."]}, "run_times": {"this_calculation": ["Our DFT code, r²SCAN DFPT permittivity and Born charges with their ground state (9 atoms, 81 k-points, further k-points of its own for the field's response): 18 s on 4 vCPUs (AMD EPYC 9R45).", "pydefect, image-charge correction: 1 s on 4 vCPUs (Intel Xeon).", "Our DFT code, PBE-based global hybrid single point with band energies (9 atoms, 4×4×4 k-mesh, bands at 4 k-points): 52 s on 16 vCPUs (Intel Xeon).", "Our DFT code, range-separated hybrid single point (9 atoms, 4×4×4 k-mesh): 45 s on 16 vCPUs (Intel Xeon).", "Our DFT code, r²SCAN+SOC single point with band energies (9 atoms, 32 k-points, with a search for the band edges over many further k-points): 3 s on one H100 GPU.", "Our DFT code, PBE-based global hybrid+SOC single point with band energies (9 atoms, 4×4×4 k-mesh, bands at 3 k-points): 6.1 min on 16 vCPUs (Intel Xeon)."]}}